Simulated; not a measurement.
{"formula": "CoTiO3", "space_group": "R-3", "property": "magnetic ground state among collinear orders", "method": {"name": "r²SCAN+U (U = 2.3 eV on Co and 1.4 eV on Ti)", "program": "dft", "known_error": "On oxides and halides with a U in our tests, it told rightly whether a magnet has a net moment or is an antiferromagnet in 158 of 184, missed measured ordered moments by 0.3 μB on average, and gave an order to 10 of 11 that really have none."}, "notes": ["The moments are spins alone, and a site's is that within a sphere whose radius is about 0.4 of its atom's shortest bond.", "In our tests on oxides, the gap in r²SCAN with a U missed measured ones by 0.5 eV on average, and was about as often too wide as too narrow."], "caution": "Some of these results are doubtful; see the notes after them.", "values": {"magnetic_order": "antiferromagnetic", "kind_of_order_is_decided_in_this_method": true, "net_moment_μB_per_formula_unit": 0.0, "site_moments_μB": {"Co": [2.59, -2.59], "Ti": [0.04, -0.04], "O": [0.05, -0.05]}, "list_of_orders": [{"order": "the ground state's order (spins opposed in none of the Co–Co pairs at 3.00 Å and all at 3.98 Å)", "energy_meV_per_magnetic_atom": -3.1}, {"order": "parallel spins", "energy_meV_per_magnetic_atom": 0}, {"order": "spins opposed in 1/3 of the Co–Co pairs at 3.00 Å and none at 3.98 Å", "energy_meV_per_magnetic_atom": 1.6}, {"order": "spins opposed in 1/3 of the Co–Co pairs at 3.00 Å and all at 3.98 Å", "energy_meV_per_magnetic_atom": 2.3}, {"order": "spins opposed in all of the Co–Co pairs at 3.00 Å and all at 3.98 Å", "energy_meV_per_magnetic_atom": 8.4}]}, "structure": {"cell": {"a": 5.08, "c": 13.897}, "sites": [["Co", "6c", 0, 0, 0.1432], ["Ti", "6c", 0, 0, 0.3546], ["O", "18f", 0.0183, 0.3719, 0.9208]], "relaxed_in": "r²SCAN+U (U = 2.3 eV on Co and 1.4 eV on Ti)", "starting_structure": "a measured one from the Crystallography Open Database"}, "measured": ["The measured magnetic order is antiferromagnetic, in an A-type pattern, by elastic neutron scattering, on a single crystal, at low temperature (Yuan et al., arXiv:2404.04390, 2024).", "The measured ordered moment of its Co atoms is 3.08 μB, at 1.5 K, by neutron diffraction, on a powder (Elliot et al., arXiv:2007.04199, 2020).", "A real order can be non-collinear, or repeat over a longer distance than any of the few arrangements that are calculated.", "An ordered moment that is measured by neutrons includes the orbital part, and in an antiferromagnet is lowered by zero-point fluctuations of the spins, while a calculated one is the spin within a sphere."], "ground_state": {"method": "r²SCAN+U", "program": "dft", "energy_above_hull_meV_per_atom": 0}, "notes_on_the_results": {"notes": ["By their coarse meshes of k-points, the list's energies can be several meV off.", "Spins are parallel out to 3.00 Å, and opposed in all of the Co–Co pairs at 3.98 Å and in none at 5.08 Å.", "This is the lowest state found from nine collinear starts. The list's distances and energies, per Co, are from rougher runs with fewer k-points, on the structure relaxed from parallel spins. With the full k-points, and relaxed only where that promised a gain, this state lies 3.1 meV per Co below parallel spins. The list leaves out further states, from +4.9 up.", "The electrons with a U may settle in several states, and this is the lowest that a search found in this cell."]}}